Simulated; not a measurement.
{"formula": "YBiTeO6", "space_group": "P-31c", "property": "Seebeck coefficient against doping and temperature", "of": {"carriers": "holes"}, "method": {"name": "Boltzmann equation at a constant relaxation time, on r²SCAN's bands with spin–orbit coupling", "program": "The DFT code and BoltzTraP2 26.3.1", "known_error": "In our only tests with gaps over 1 eV in r²SCAN, on three oxides and TiCoSb, whose gaps reach 2.2 eV, it fell short of all 14 measured coefficients, typically by a third. Our checks add no k-points between the lines that a note describes, so a value can occasionally be off by several times what they show, above all where many bands cross near an edge, as in a supercell."}, "notes": ["Each mass is that of one parabolic band with as many holes and the same conductivity or Seebeck coefficient.", "The values without an axis are for grains of all orientations side by side.", "While one sign of carrier conducts, the coefficient depends on how the relaxation time changes with energy, and not on its length. The second set of values has scattering in proportion to the density of states, which in doped crystals missed measurements by more, nearly always falling short, and sometimes had the wrong sign.", "Doping only moves the Fermi level in the static crystal's bands, which is crude at 10²¹ per cm³. Phonon drag and polarons are left out, and whether the crystal can be so doped or so heated isn't calculated.", "The remaining notes are on the crystal's structure and ground state.", "With spin–orbit coupling a gap in r²SCAN is usually too narrow, so it needn't be nearer the real one than the gap without."], "caution": "Some of these results are doubtful; see the notes after them.", "structure": {"cell": {"a": 5.591, "c": 9.497}, "sites": [["Y", "2c", "1/3", "2/3", 0.25], ["Bi", "2b", 0, 0, 0], ["Te", "2d", "2/3", "1/3", 0.25], ["O", "12i", 0.0435, 0.3811, 0.6365]], "relaxed_in": "r²SCAN", "starting_structure": "a calculated one from the Alexandria database"}, "values": {"net_doping_per_cm3": [1e+18, 1e+19, 1e+20, 1e+21], "seebeck_coefficient_microvolt_per_K": {"300 K": [424, 232, 81, 43], "600 K": [521, 325, 151, 74], "900 K": [591, 395, 212, 99]}, "seebeck_coefficient_with_scattering_by_density_of_states_microvolt_per_K": {"300 K": [374, 185, null, null], "600 K": [460, 265, null, null], "900 K": [514, 317, 131, null]}, "seebeck_coefficient_by_axis_microvolt_per_K": {"a": {"300 K": [424, 232, 81, 42], "600 K": [521, 325, 150, 70], "900 K": [590, 393, 211, 93]}, "c": {"300 K": [424, null, null, null], "600 K": [522, 326, 151, null], "900 K": [594, 397, 216, null]}}, "conductivity_over_relaxation_time_1e18_per_ohm_m_s": {"300 K": [0.046, 0.45, 4.1, null], "600 K": [0.041, 0.41, 3.8, 25], "900 K": [0.036, 0.35, 3.3, 21]}, "conductivity_over_relaxation_time_by_axis_1e18_per_ohm_m_s": {"a": {"300 K": [0.044, 0.44, 4.0, 26], "600 K": [0.04, 0.4, 3.7, 24], "900 K": [0.035, 0.34, 3.2, 20]}, "c": {"300 K": [0.048, null, 4.3, null], "600 K": [0.043, 0.43, 4.0, null], "900 K": [0.038, 0.37, 3.5, null]}}, "fermi_level_below_the_valence_band_top_eV": {"300 K": [-0.06, 0.0, 0.12, 0.4], "600 K": [-0.18, -0.06, 0.1, 0.38], "900 K": [-0.33, -0.15, 0.05, 0.34]}, "conductivity_mass_in_electron_masses": {"300 K": [0.62, 0.63, 0.69, null], "600 K": [0.68, 0.69, 0.75, 1.1], "900 K": [0.79, 0.8, 0.86, 1.3]}, "seebeck_mass_in_electron_masses": {"300 K": [0.58, 0.59, 0.61, 1.4], "600 K": [0.62, 0.62, 0.66, 1.3], "900 K": [0.71, 0.72, 0.77, 1.2]}, "highest_power_factor_over_relaxation_time_1e10_W_per_m_K2_s": {"300 K": null, "600 K": 13, "900 K": 21}, "doping_at_that_power_factor_per_cm3": {"300 K": null, "600 K": 1e+21, "900 K": 8e+20}, "seebeck_coefficient_at_that_power_factor_microvolt_per_K": {"300 K": null, "600 K": 74, "900 K": 106}, "with_a_coefficient_of_at_least_100_microvolt_per_K": {"highest_power_factor_over_relaxation_time_1e10_W_per_m_K2_s": {"300 K": null, "600 K": 9.3}, "doping_at_that_power_factor_per_cm3": {"300 K": null, "600 K": 3e+20}, "seebeck_coefficient_at_that_power_factor_microvolt_per_K": {"300 K": null, "600 K": 101}}, "gap_of_these_bands_eV": 2.29}, "ground_state": {"method": "r²SCAN", "program": "dft", "energy_above_hull_meV_per_atom": 94, "magnetic_order": "none"}, "notes_on_the_results": {"notes": ["The bands have a gap of 2.29 eV, against a gap of 2.67 eV without spin–orbit coupling.", "Within 0.3 eV of their top, the valence bands have maxima at Γ (one valley).", "The sums count the calculated bands' states within 1.2 eV of the band edges, with BoltzTraP2's limit on the Fermi function's argument (fd._FD_XMAX) set to 60. For the second set, our script finds the mean squared velocity at each energy in bins of 0.005 meV, on up to eight randomly shifted k-meshes.", "BoltzTraP2 interpolated the bands from 264 k-points that symmetry leaves distinct, and misses further points near the edges by about 1 meV. The crystal's lattice planes lie up to 9.5 Å apart, so each k-point near a band edge was put on a line of 16 across the zone, at right angles to those planes. As a check, the sums were repeated with lines of half as many, and with a Fourier series that is smoother from one line to the next, each time with other random shifts. That changes the given tables of Seebeck coefficients and conductivities by 5% or less, with a coefficient's size taken as at least 86 μV/K and at most 500. Any that it changes by over 5%, or doesn't give, is null, as is an axis's coefficient wherever its conductivity is. So is any mass or power factor that rests on one, or itself changes by over 10%, or whose best doping isn't settled.", "The highest power factor is sought among the dopings of 10¹⁷ to 10²¹ per cm³ that give the coefficient the carriers' own sign, and leave the Fermi level within 0.5 eV of the gap. At 600 K it is still rising at one of those limits. At 600 K its coefficient is under 100 μV/K in size, so the carriers' own conduction of heat would leave a poor thermoelectric.", "The remaining notes are on the crystal's structure and ground state.", "Without spin–orbit coupling, a wide gap in r²SCAN of an oxide of Bi is typically within about 10% of the measured edge of absorption."]}, "run_times": {"this_property": ["r²SCAN+SOC single point with band energies, 2 runs (18 atoms, 48 k-points): 8 s (bands at 28 k-points) and 68 s (bands at 75 k-points) on 16 vCPUs.", "r²SCAN+SOC single point with band energies (18 atoms, 48 k-points, bands at 195 k-points): 2.0 min on 16 vCPUs (Intel Xeon).", "BoltzTraP2, band interpolation and Boltzmann transport, 3 runs (18 atoms, 9 bands): from 13 s (136 irreducible k-points) to 17 s (264 irreducible k-points) on 4 vCPUs (Intel Xeon), summing to 45 s.", "BoltzTraP2, band interpolation and search for valleys (18 atoms, 9 bands, 75 irreducible k-points): 1 s on 4 vCPUs (AMD EPYC).", "Together these used 56 vCPU-minutes."]}}